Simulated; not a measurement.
{"formula": "RhRuS4", "space_group": "P2_1/c", "property": "vacancy", "of": {"defect": "Ru vacancy", "charge": 0}, "method": {"name": "r²SCAN supercell, relaxed in a fixed cell", "program": "dft", "known_error": "In 25 pure metals the vacancy's energy was 0.3 eV from the measured one on average and up to 1.1 eV off; no alloy or metallic compound was checked, and of magnetic compounds only two oxides, whose O vacancies were 0.3 and 0.9 eV too high."}, "notes": ["It is in an antiferromagnetic supercell of 96 atoms that repeats every 11.4 Å.", "In the compound the chemical potential of Ru is at most its element's, and wherever it is lower, the vacancy costs less by as much."], "caution": "The crystal's structure or ground state is in some doubt; see the notes after the results.", "values": {"formation_energy_with_its_atom_put_in_its_element_eV": 1.22, "the_same_with_no_atom_moved_eV": 1.51, "element_as": "hcp Ru (space group P6_3/mmc)", "change_of_net_moment_muB": 0.0}, "structure": {"cell": {"a": 5.652, "b": 5.678, "c": 5.703, "beta": 89.45}, "sites": [["Rh", "2a", 0, 0, 0], ["Ru", "2d", 0.5, 0, 0.5], ["S", "4e", 0.1148, 0.109, 0.393], ["S", "4e", 0.3913, 0.6159, 0.3844]], "relaxed_in": "r²SCAN", "starting_structure": "a calculated one from the Materials Project"}, "ground_state": {"method": "r²SCAN", "program": "dft", "energy_above_hull_meV_per_atom": 53, "magnetic_order": "antiferromagnetic"}, "notes_on_the_results": {"notes": ["Relaxing moves the nearest atoms: 6 S by 0.04 Å outwards.", "A learned potential (PET-OMat) gave DFT its first guess, and found no other low minimum by pushing the atoms around this vacancy.", "The remaining notes are on the crystal's structure and ground state.", "DFT often gives a metal weak moments that the real one lacks, so this one's may not be real.", "The ground state leaves out spin–orbit coupling, which is strong on Rh, and can change or remove the moments, and with them the order and any gap."]}, "run_times": {"this_property": ["The learned potential PET-OMat, relaxations of a supercell with a vacancy (95 atoms, 1 defect position): 38 s on 16 vCPUs (Intel Xeon).", "r²SCAN relaxation in a fixed cell, 2 runs (20 k-points, spin-polarised): 4.1 min (96 atoms, 4 steps) and 4.6 min (95 atoms, 5 steps) on 16 vCPUs (AMD EPYC).", "r²SCAN single point, 3 runs (spin-polarised): from 20 s (24 atoms, 80 k-points) to 3.4 min (24 atoms, 432 k-points) on 16 vCPUs, summing to 6.5 min.", "r²SCAN single point (95 atoms, 108 k-points, spin-polarised): 7.7 min on 32 vCPUs (AMD EPYC).", "Together these used 8.3 vCPU-hours.", "Its runs, timed or not, include those on the perfect crystal, but not any shared ones behind its element's energy."]}}